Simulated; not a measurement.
{"formula": "Y3CoNi8", "space_group": "R-3m", "property": "electric field gradients and quadrupole couplings", "method": {"name": "r²SCAN", "program": "our DFT code", "known_error": "In our tests on 74 crystals, none a known magnet or with a U, 83 quadrupole couplings lay typically 10% from the measured ones, but small ones can be far off, and in four salts with nearly degenerate d orbitals Fe's Mössbauer splittings were mostly 1.6 to 3 times too large."}, "notes": ["The gradients are for atoms at rest. Vzz is the tensor's principal value of largest size. A coupling is the size of eQVzz/h, for the isotope's tabulated quadrupole moment Q (Stone, IAEA, INDC(NDS)-0833, 2021). A site's number counts its element's sites in the structure's order.", "The gradients are those of the magnetic state, whose order, uneven filling of the orbitals or slight distortion can give a site a gradient or an asymmetry that the structure's symmetry forbids. Where it makes a site's atoms differ, the largest is given. An NQR line leaves out the hyperfine field of that order, which would split it.", "The remaining notes are on the crystal's structure and ground state.", "r²SCAN puts the magnetic metals Cr, Fe and Co too low in energy beside many of their compounds, so one that has been made can seem unstable, most of all where that element is among its competing phases.", "r²SCAN can give a metal moments that are too large, or that the real one lacks, and can choose the wrong order."], "caution": "Some of these results are doubtful; see the notes after them.", "structure": {"cell": {"a": 4.919, "c": 24.32}, "sites": [["Y", "3a", 0, 0, 0], ["Y", "6c", 0, 0, 0.1388], ["Co", "3b", 0, 0, 0.5], ["Ni", "6c", 0, 0, 0.333], ["Ni", "18h", 0.1664, 0.8336, 0.4146]], "relaxed_in": "r²SCAN", "starting_structure": "a calculated one from the Open Quantum Materials Database"}, "values": {"sites": {"Y1": {"Vzz_1e21_V_per_m2": 7.66, "asymmetry": 0.0}, "Y2": {"Vzz_1e21_V_per_m2": 0.45, "asymmetry": 0.0}, "Co": {"Vzz_1e21_V_per_m2": 0.22, "asymmetry": 0.0, "Vzz_axis": "along c", "isotope": "59Co", "quadrupole_coupling_size_MHz": 2.23, "highest_NQR_line_MHz": 0.477}, "Ni1": {"Vzz_1e21_V_per_m2": -0.16, "asymmetry": 0.0, "isotope": "61Ni", "quadrupole_coupling_size_MHz": 0.641, "highest_NQR_line_MHz": 0.321}, "Ni2": {"Vzz_1e21_V_per_m2": -2.65, "asymmetry": 0.69, "isotope": "61Ni", "quadrupole_coupling_size_MHz": 10.4, "highest_NQR_line_MHz": 5.58}}}, "ground_state": {"method": "r²SCAN", "program": "our DFT code", "energy_above_hull_meV_per_atom": 31, "magnetic_order": "ferromagnetic", "kind_of_order_is_decided_in_this_method": false}, "notes_on_the_results": {"notes": ["At Co, a coarser mesh of k-points changes the gradient by 7%.", "By Löwdin's projections, Co's d orbitals hold 7.84 electrons, and dxy + dx²−y² − (dxz + dyz)/2 − dz² is +0.26, with z along the axis of Vzz. These counts move charge from anions to cations, so they compare only between sites with like neighbours, and to about 0.03 electron. A positive imbalance makes Vzz more positive, but uneven p orbitals, which aren't counted, often outweigh it.", "The gradient at Ni1 and Ni2 is less sure than the known error says. In our repeats of gradients over 0.3 × 10²¹ V/m² that passed our other checks, our DFT code's and VASP's sizes differed by over a quarter at 17 of 48 sites of Ni and 12 of 44 of Ir, against 4% of all others.", "At Y1, Y2, Ni1 and Ni2, a coarser mesh of k-points may change the gradient by up to a quarter, or by 0.04 × 10²¹ V/m² where it is small.", "The remaining notes are on the crystal's structure and ground state.", "The magnetic order is undecided, since the lowest states are too close to rank with confidence."]}, "run_times": {"this_property": ["Our DFT code, r²SCAN single point with electric field gradients, 2 runs (12 atoms, spin-polarised): 41 s (500 k-points) and 76 s (1,323 k-points) on 16 vCPUs (Intel Xeon).", "Our DFT code, r²SCAN single point (12 atoms, 512 k-points, spin-polarised): 60 s on 16 vCPUs (Intel Xeon).", "Together these used 47 vCPU-minutes."]}}